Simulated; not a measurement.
{"formula": "Nd2Zr2O7", "space_group": "Fd-3m", "property": "relaxed structure and ground state", "method": {"name": "B3LYP", "program": "our DFT code", "in_general": "The crystal is relaxed with density functional theory in our DFT code, a plane-wave PAW code, using B3LYP, a hybrid functional that was fitted to molecules, with a fifth of exact exchange, with spin. DFT starts from a learned potential's guess (PET-MAD or PET-OMat) where that lies near the starting structure, and from the starting structure too where the guess goes far. A few collinear magnetic orders are tried wherever a moment survives, and the relaxation keeps the starting symmetry unless such an order lowers it. All this is at 0 K, for perfectly ordered crystals, without zero-point energy, spin–orbit coupling, a Hubbard U or long-range dispersion forces. Here r²SCAN relaxes each crystal first and searches its magnetic orders. B3LYP then relaxes it again on a coarser k-mesh, and its energy is corrected to the usual mesh by the change that r²SCAN shows between the two. In HSE06, where we tested it, that leaves an error of about 2 meV per atom in an insulator, and up to 20 in a metal. Where both functionals give a crystal no moments and a gap of over 0.15 eV, and r²SCAN shows that the coarser mesh displaces its structure, that is corrected in the same way.", "caveats": ["Holding 4f in the core can leave false steps in formation energy against La and Lu, which keep it in the valence. We haven't measured them in B3LYP. A frozen 4f shell overstates the lanthanides' contraction. In our r²SCAN tests against measured cells, insulators' volumes were typically 2% too large with Pr or Nd and 1 to 2% too small with Dy to Tm, against 0.5% too large with Y, La or Lu.", "Our PAW files hold the 4f electrons of Nd in the core, as those of a trivalent ion, so its 4f moments and levels are left out unless a method treats that shell by name."]}, "notes": ["Nd is calculated as trivalent, with its 4f electrons held in the core, so their moment and levels are left out. Its PAW file is pslibrary's, regenerated by Quantum ESPRESSO 7.5's atomic code with an added f projector that was set by agreement with VASP.", "Holding 4f in the core can leave false steps in formation energy against La and Lu, which keep it in the valence. We haven't measured them in B3LYP. A frozen 4f shell overstates the lanthanides' contraction. In our r²SCAN tests against measured cells, insulators' volumes were typically 2% too large with Pr or Nd and 1 to 2% too small with Dy to Tm, against 0.5% too large with Y, La or Lu."], "structure": {"origin_choice": 2, "cell": {"a": 10.783}, "sites": [["Nd", "16c", 0, 0, 0], ["Zr", "16d", 0.5, 0.5, 0.5], ["O", "8a", 0.125, 0.125, 0.125], ["O", "48f", 0.4167, 0.125, 0.125]], "relaxed_in": "B3LYP", "starting_structure": "a measured one from the Crystallography Open Database", "before_relaxation": {"space_group": "Fd-3m", "origin_choice": 2, "cell": {"a": 10.684}, "sites": [["Nd", "16c", 0, 0, 0], ["Zr", "16d", 0.5, 0.5, 0.5], ["O", "8a", 0.125, 0.125, 0.125], ["O", "48f", 0.4154, 0.125, 0.125]]}}, "values": {"volume_Å3_per_atom": 14.25, "density_g_per_cm3": 6.18, "formation_energy_eV_per_atom": -3.792, "band_gap_eV": 5.55, "least_direct_gap_eV": 5.6, "magnetic_order_without_4f_moments": "none"}, "measured": ["Measured at an unlisted temperature: a = 10.684 Å (Physica Status Solidi, Sectio B: Basic Research 101, 765, 1980; COD 1530978). The relaxed volume is 2.8% larger. In the measured cell, the relaxed fractional coordinates put every atom within 0.02 Å of its measured place."], "notes_on_the_results": {"notes": ["Relaxed Nd₂Zr₂O₇: space group Fd-3m, 22 atoms in the primitive cell, 14.25 Å³ per atom, 6.18 g/cm³", "Neighbours: Nd has 8 O (2 at 2.33 and 6 at 2.62 Å, the nearest two 180° apart). Zr has 6 O at 2.11 Å [ZrO₆ octahedron, angles 82 to 98°]. O1 has 4 Nd at 2.33 Å. O2 has 2 Zr at 2.11 Å (130° apart) and 2 Nd at 2.62 Å. The shortest Nd–Nd distance is 3.81 Å, Nd–Zr 3.81 Å and Zr–Zr 3.81 Å.", "Formation energy: −3.792 eV per atom, from double hcp Nd (space group P6_3/mmc), hcp Zr (space group P6_3/mmc) and O₂ molecules.", "Magnetism: no moments. Nd's 4f moment is left out, since its 4f electrons are held in the core.", "r²SCAN had relaxed the crystal to 13.96 Å³ per atom.", "Band gap (B3LYP): 5.55 eV, indirect, from X to Γ. The least direct gap is 5.60 eV, at Γ. On this structure r²SCAN's gap is 4.14 eV, and its least direct gap is 4.17 eV."]}, "run_times": {"this_calculation": ["The learned potential PET-OMat, first guess at the structure, which DFT may not use (22 atoms): 9 s on 4 vCPUs (AMD EPYC).", "Our DFT code, r²SCAN single point, 4 runs (22 atoms): from 6 s (5×5×5 k-mesh) to 13 s (3×3×3 k-mesh, spin-polarised) on 4 vCPUs, summing to 39 s.", "Our DFT code, r²SCAN relaxation (22 atoms, 3×3×3 k-mesh, 5 steps): 8 s on 4 vCPUs (Intel Xeon 6975P-C).", "Our DFT code, B3LYP relaxation (22 atoms, 2×2×2 k-mesh, 4 steps): 41 s on 16 vCPUs (AMD EPYC).", "Our DFT code, r²SCAN single point with band energies, 2 runs (22 atoms, 3×3×3 k-mesh): 10 s (bands at 5 k-points) and 20 s (bands at 21 k-points) on 4 vCPUs (AMD EPYC).", "Our DFT code, B3LYP single point (22 atoms, 16 k-points): 9 s on 16 vCPUs (AMD EPYC).", "Together these used 19 vCPU-minutes."]}}